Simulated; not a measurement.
{"formula": "Li2Ti6O13", "space_group": "C2/m", "property": "point defect", "of": {"defect": "interstitial H"}, "method": {"name": "DD-RSH-CAM supercell at one k-point, with the atoms held where r²SCAN left them after a search in PBEsol, and corrected for its size", "program": "Our DFT code for the hybrid's energies, with VASP 6.6.1 for the search and the defect's orbitals, our DFT code for the band gap and the permittivities, and pydefect 0.10.1 for the correction", "known_error": "This sort of defect wasn't checked systematically, but donors' levels deeper than 0.1 eV were 0.4 eV from measured ones on average, and anion vacancies' 0.2 eV. Those checks against measurement, and any on this hybrid's levels in the notes, took its energies from VASP, and weren't repeated with our DFT code's, which are used here."}, "notes": ["Charges from +1 to −1 were calculated, in a supercell of 63 atoms whose images lie 9.5 Å apart. There, at one mean-value k-point, away from Γ, VASP relaxed eleven defect structures with PBEsol, and then, with r²SCAN, the best at each charge that the defect held. A relaxation stops, often at its first step in the second functional, once it is predicted to gain under 4 meV more in the first or 8 meV in the second, and that gain is counted. One that runs out of steps may have up to 50 meV left. The size correction (after Kumagai and Oba) uses a static permittivity of 15 to 43 by axis.", "Only its likeliest places were calculated, so a lower one may have been missed. Only the nearest neighbours are listed, so longer bonds may be left out.", "The remaining notes are on the crystal's structure and ground state.", "In a wide-gap oxide of Ti, V, Nb, Ta, Mo or W, the gap in r²SCAN is typically 0 to 15% below the measured edge of absorption, by our tests."], "caution": "Some of these results are doubtful; see the notes after them.", "structure": {"cell": {"a": 15.377, "b": 3.743, "c": 9.163, "beta": 99.5}, "sites": [["Li", "4i", 0.049, 0, 0.7527], ["Ti", "4i", 0.115, 0, 0.0939], ["Ti", "4i", 0.167, 0, 0.4354], ["Ti", "4i", 0.2295, 0, 0.7711], ["O", "2a", 0, 0, 0], ["O", "4i", 0.0736, 0, 0.2879], ["O", "4i", 0.1292, 0, 0.6129], ["O", "4i", 0.1584, 0, 0.9049], ["O", "4i", 0.2389, 0, 0.2432], ["O", "4i", 0.2958, 0, 0.5725], ["O", "4i", 0.3531, 0, 0.8878]], "relaxed_in": "r²SCAN", "starting_structure": "a measured one from the Crystallography Open Database"}, "values": {"host_band_gap_eV": 6.12, "stable_charges": [1, 0], "transition_levels": [{"charges": "+1/0", "above_valence_band_eV": 4.48, "below_conduction_band_eV": 1.64}]}, "ground_state": {"method": "r²SCAN", "program": "our DFT code", "energy_above_hull_meV_per_atom": 27, "magnetic_order": "none"}, "notes_on_the_results": {"notes": ["VASP then ran DD-RSH-CAM on four of the defect's structures and on the perfect cell, with the atoms held. Those are the states that were stable in r²SCAN or might become so, and the hybrid hasn't tested any other charge. The valence-band top is the perfect cell's highest level, moved by r²SCAN's step from its k-point to the true top, and the gap of 6.1 eV is DD-RSH-CAM's by our DFT code. DD-RSH-CAM's share of exact exchange falls from 100% at short range to 22% at long range, which is the inverse of the crystal's electronic permittivity, and is half way between at 0.4 Å. Where a band edge is made of d levels whose shell isn't full, DD-RSH-CAM's gap can be far too wide: by 1 to 3 eV in the monoxides from MnO to NiO (Liu et al., 2020, J. Phys.: Condens. Matter 32, 015502). In our tests it is 0.7 eV too wide in TiO₂, whose shell is empty, and in LiCoO₂, whose cobalt has no moment, it is 6.5 eV where HSE06 gives 4.2. Our DFT code then ran each of VASP's DD-RSH-CAM supercells again, with its own PAW files, starting from VASP's spins, and sought no other spin. The hybrid's energies and forces, the potentials for its size corrections and the perfect cell's levels are all our DFT code's. VASP's runs give only the shapes and heights of the defect's orbitals, which decide whether a state counts, and the atoms' shares of the spin.", "As the Fermi level rises through the gap, the defect's charge goes from +1 to 0. (+1/0) lies 4.48 eV above the valence-band top and 1.64 eV below the conduction-band bottom. No negative state was found to be stable in the gap (though the crossing (0/−1) lies only 0.43 eV inside the conduction band).", "Counting from the valence-band top, the study from r²SCAN's energies, in HSE06's gap of 4.6 eV, has (+1/0) at 3.92 eV; (0/−1) unsettled at 4.43 eV. That puts (+1/0) 0.71 eV below HSE06's conduction-band bottom. That study's energy at a charge of 0 isn't plain r²SCAN's, whose self-interaction tends to spread a carrier. The trapped electron's energy is taken from its orbital, as calculated in the same structure without that carrier.", "At a charge of +1, it has 1 O at 0.98 Å. At a charge of 0, with one unpaired electron and 92% of the atoms' spin on one Ti, it has 1 O at 0.98 Å.", "At a charge of 0, DD-RSH-CAM leaves a force of 1.1 eV/Å, net of any in the perfect cell, on an atom, so that state might gain up to some tenths of an eV by relaxing. With self-interaction taken out, the study in r²SCAN traps an electron 0.71 eV from the conduction-band bottom, at a charge of 0. Methods can differ by half an eV or more on such a carrier, even on one structure."]}, "run_times": {"this_property": ["Our DFT code, r²SCAN DFPT permittivity and Born charges with their ground state (21 atoms, 36 k-points, further k-points of its own for the field's response): 22 s on 16 vCPUs (AMD EPYC).", "Our DFT code, RPA@r²SCAN dielectric matrix at one q-point with its ground state (21 atoms, 3 k-points, 1,085 empty bands, 150 eV screening cutoff): 23 s on 16 vCPUs (Intel Xeon).", "Our DFT code, DD-RSH-CAM single point (21 atoms, 25 k-points): 71 s on 16 vCPUs (Intel Xeon).", "Our DFT code, DD-RSH-CAM's screened stand-in single point with band energies (21 atoms, 25 k-points, bands at 5 k-points): 3.1 min on 16 vCPUs (Intel Xeon).", "Our DFT code, r²SCAN single point (21 atoms, 36 k-points): 12 s on 4 vCPUs (Intel Xeon).", "Our DFT code, HSE06 single point with band energies (21 atoms, 25 k-points, bands at 5 k-points): 92 s on 16 vCPUs (Intel Xeon).", "Our DFT code, r²SCAN single point with band energies (21 atoms, 80 k-points, bands at 4 k-points): 22 s on 4 vCPUs (Intel Xeon).", "Our DFT code, r²SCAN DFPT Γ-point phonons, permittivity and Born charges with their ground state (21 atoms, 36 k-points, further k-points of its own for the field's response): 48 s on 16 vCPUs (AMD EPYC).", "pydefect, finite-size charge corrections, 22 runs: 2 to 4 s each on 4 vCPUs (AMD EPYC), summing to 64 s.", "Our DFT code, DD-RSH-CAM single point of a supercell, 5 runs (1 k-point): from 3.4 min (64 atoms) to 20 min (64 atoms, spin-polarised) on 4 vCPUs (Intel Xeon), summing to 44 min.", "Its runs, timed or not, include those on the perfect crystal, and the semilocal search for the defect's structures."]}}